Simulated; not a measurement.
{"formula": "CsMgP", "space_group": "P4/nmm", "property": "refractive index and optical absorption", "method": {"name": "r²SCAN+rVV10 by independent particles, moved to HSE06's gap, without excitons, local fields, phonons or spin–orbit coupling", "program": "dft", "known_error": "In our tests on 54 crystals with direct gaps over 1.2 eV, it missed the refractive index measured below the gap by 3% on average, while Abbe numbers were about a quarter too high, and absorption near the edge was often only half the measured."}, "notes": ["The onsets share the error of HSE06's gap. In our tests on 150 semiconductors to which it gave 1 to 4 eV, HSE06 missed the measured gap by 0.3 eV on average, and was up to about 1 eV too narrow in ionic ones.", "The remaining notes are on the crystal's structure and ground state.", "The gap in r²SCAN+rVV10 is typically 20 to 30% too narrow, by our tests."], "caution": "Some of these results are doubtful; see the notes after them.", "structure": {"origin_choice": 2, "cell": {"a": 4.502, "c": 8.407}, "sites": [["Cs", "2c", 0.25, 0.25, 0.3592], ["Mg", "2a", 0.75, 0.25, 0], ["P", "2c", 0.25, 0.25, 0.8369]], "relaxed_in": "r²SCAN+rVV10", "starting_structure": "a calculated one, made by putting other elements into a structure from the Materials Project or the Crystallography Open Database and relaxing it with the learned potential PET-OMat"}, "values": {"refractive_index_at_long_wavelengths": 2.47, "electronic_permittivity": 6.09, "refractive_index_at_589_nm": 2.73, "refractive_index_at_589_nm_by_polarisation": {"across c": 2.76, "along c": 2.67}, "birefringence_at_long_wavelengths": 0.031, "birefringence_at_589_nm": 0.095, "abbe_number": null, "onset_of_direct_absorption_at_1_per_μm_eV": 2.21, "onset_above_band_gap_eV": 0.25, "onset_of_direct_absorption_at_10_per_μm_eV": 3.25, "direct_absorption_at_589_nm_per_μm": 0.24, "efficiency_of_an_ideal_solar_cell_0.5_μm_thick_by_direct_absorption_percent": 13.3}, "ground_state": {"method": "r²SCAN+rVV10", "program": "dft", "energy_above_hull_meV_per_atom": 0, "magnetic_order": "none"}, "notes_on_the_results": {"notes": ["Every transition is moved up by 0.43 eV, which makes the least direct gap 2.01 eV, as in HSE06. The band gap in HSE06 is 1.96 eV, and without phonons nothing is absorbed between the two.", "The transition across r²SCAN+rVV10's least direct gap, at Γ, is forbidden or nearly so: its Kane energy 2|p|²/m is under 0.01 eV. The first transition at that point whose mean Kane energy is 1 eV or more lies 0.85 eV higher.", "Some polarisation reaches 1 per μm at 2.18 eV, and at 3.13 eV all of them do, a spread of 0.94 eV. By axis, it is first reached at 2.18 eV across c and 3.13 eV along c. In between, the strongest absorption falls back to 1.4 per μm, at 2.48 eV.", "Up to 9 eV, the mean ε₂, smoothed by 0.1 eV, has a peak of 13 at 4.6 eV.", "Light of 589 nm lies above the direct gap, so the index there is the real part of a complex one, which we haven't tested and which can change fast with the wavelength. The mean index rises by 0.1997 from 656 to 486 nm, for an Abbe number of 8.7, which doesn't count, since the crystal absorbs at or near those wavelengths.", "Sunlight (AM1.5G) offers 15.4 mA/cm² above the band gap of 1.96 eV, of which a film 500 nm thick on a mirror, with no reflection at its front, absorbs 8.7. With only the radiative loss of a perfect absorber with that gap, a film's efficiency would be 13.3%.", "The remaining notes are on the crystal's structure and ground state.", "The crystal's strongest bonds, judged by their lengths, formed layers before its relaxation, and now form a three-dimensional network."]}, "run_times": {"this_property": ["HSE06 single point with band energies (6 atoms, 75 k-points, bands at 3 k-points): 6 s on 16 vCPUs (Intel Xeon 6975P-C).", "r²SCAN+rVV10 single point with independent-particle optics (6 atoms, 100 k-points, 50-point k-mesh for the optics, 55 bands, k·p interpolation between the k-points): 27 s on 4 vCPUs (Intel Xeon).", "r²SCAN+rVV10 single point with independent-particle optics (6 atoms, 100 k-points, 1 k-point for the optics, 12 empty bands): 14 s on 4 vCPUs (Intel Xeon).", "Together these used 4.3 vCPU-minutes."]}}